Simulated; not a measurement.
{"formula": "CsSbH2Cl8", "space_group": "P-1", "property": "point defect", "of": {"defect": "Co on Sb's site"}, "method": {"name": "r²SCAN+rVV10 supercell at one k-point, searched from several starting structures in PBEsol, corrected for its size, and set against HSE06's band edges", "program": "VASP 6.6.1, with our DFT code for the band edges and the permittivity, and pydefect 0.10.1 for the correction", "known_error": "Twenty-nine levels of Ti to Cu, nearly all in tetrahedral semiconductors, were 0.2 eV from measured ones on average, but both in gaps of over 3.5 eV were 0.8 too high; formation energies were 0.5 eV off for Schottky and Frenkel pairs, nearly all in halides, and a like calculation of neutral oxygen vacancies was 0.8 eV off."}, "notes": ["Charges from +2 to −4 were calculated, in a supercell of 48 atoms whose images lie 10.8 Å apart. There, at one mean-value k-point, away from Γ, VASP relaxed 35 defect structures with PBEsol, and then, with r²SCAN+rVV10, the best at each charge that the defect held. A relaxation stops, often at its first step in the second functional, once it is predicted to gain under 4 meV more in the first or 8 meV in the second, and that gain is counted. One that runs out of steps may have up to 50 meV left. The size correction (after Kumagai and Oba) uses a static permittivity of 4.1 to 5.5 by axis.", "Only the nearest neighbours are listed, so longer bonds may be left out.", "The remaining notes are on the crystal's structure and ground state.", "The gap of a halide in r²SCAN+rVV10 is typically 25 to 35% too narrow, by our tests."], "caution": "Some of these results are doubtful; see the notes after them.", "values": {"stable_charges": null, "transition_levels": null, "formation_energy_with_fermi_level_at_valence_band_top_eV": null, "formation_energy_with_fermi_level_in_mid_gap_eV": null}, "structure": {"cell": {"a": 6.291, "b": 6.366, "c": 8.009, "alpha": 75.46, "beta": 82.4, "gamma": 81.78}, "sites": [["Cs", "1a", 0, 0, 0], ["Sb", "1g", 0, 0.5, 0.5], ["H", "2i", 0.3918, 0.1917, 0.2722], ["Cl", "2i", 0.1089, 0.5453, 0.7629], ["Cl", "2i", 0.2154, 0.1492, 0.5417], ["Cl", "2i", 0.3016, 0.6706, 0.3413], ["Cl", "2i", 0.4527, 0.2182, 0.1073]], "relaxed_in": "r²SCAN+rVV10", "starting_structure": "a calculated one from the Alexandria database"}, "ground_state": {"method": "r²SCAN+rVV10", "program": "our DFT code", "energy_above_hull_meV_per_atom": 10, "magnetic_order": "none"}, "notes_on_the_results": {"notes": ["The band edges are HSE06's, by our DFT code, 3.4 eV apart. Aligned by the mean electrostatic potential, HSE06's valence-band top lies 0.62 eV below r²SCAN+rVV10's, and its conduction-band bottom 0.31 eV above r²SCAN+rVV10's, whose gap is 2.46 eV with the supercell's settings. These values leave out spin–orbit coupling, which hardly changes the ground state's gap. Unless it is said below, a deep level stays put while those edges move, so its depth changes by that edge's shift.", "The defect's levels aren't settled, since at a charge of +2 the whole cell rearranged. Started from the same rearrangement, the perfect supercell gains nothing that matters in PBEsol, so the rearrangement is the defect's own, and reaches too far for this cell.", "The study goes on without counting those runs of the defect, so none of the numbers below is settled. That leaves no calculated state at a charge of +2, though one there may be stable. It may lie far lower, so any formation energy below may be far too high, and any charge beyond those that were calculated is a guess. As the Fermi level rises through the gap, the defect's charge goes from +1 to 0, then −1. (+1/0) lies 0.39 eV above the valence-band top and 3.01 eV below the conduction-band bottom. (0/−1) lies 1.72 eV above the valence-band top and 1.68 eV below the conduction-band bottom.", "At a charge of −1, with one unpaired electron and 86% of the atoms' spin on one Co, it has 6 Cl at 2.20 to 2.26 Å, where Sb had 6 Cl at 2.38 to 2.41 Å. At a charge of 0, with two unpaired electrons and 53% of the atoms' spin on one Co, it has 6 Cl at 2.18 to 2.26 Å, where Sb had 6 Cl at 2.38 to 2.41 Å. At a charge of +1, with three unpaired electrons and 35% of the atoms' spin on one Co, it has 6 Cl at 2.18 to 2.23 Å, where Sb had 6 Cl at 2.38 to 2.41 Å.", "Formation energy, not settled: 2.09 eV with the Fermi level in mid-gap (1.70 eV at the valence-band top and 0.41 eV at the conduction-band bottom), with chemical potentials, counted from the elements at 0 K, of −2.14 eV for Co and −3.40 eV for Sb, in equilibrium with H₂ gas at 1000 K and 1 bar, solid HCl from the Materials Project, solid CsSbCl₆ from the Materials Project, solid CoCl₃ (structure by analogy) and solid Cs₃Co₂Cl₉ from OQMD. By these energies the crystal can't form from Cl₂ and H₂ at 1000 K and 1 bar (−1.20 eV for Cl and −0.71 eV for H), so, of the growths that its competing phases allow, the one that needs the least of those gases is taken, whether or not it is the best. These energies put the crystal 10 meV per atom above its competing phases of other formulas, which is within the functional's error, so it is taken as level with them, which narrows the chemical potentials' range or fixes them.", "At a charge of −1 the defect can capture a hole from the valence-band top, which frees 1.72 eV. Its luminescence isn't settled, since its levels aren't, so these numbers are only for information. The atoms then move, by 7.0 amu^½ Å in mass-weighted distance, and give 0.40 eV to phonons, so the emission peaks at 1.31 eV. Of that relaxation, 0.24 eV is the correction for the cell's size, mostly for the ions' polarisation beyond it. The motion and its forces are only those within the cell. By the forces that set off that motion, the phonons' mean energy is 45 meV, and so the Huang–Rhys factor is 9.0. That makes the band 0.32 eV wide at half its height in the cold, and 0.38 eV at 300 K. The two states' parabolas cross 1.1 eV up, which is the classical barrier to capture without light. Any error in HSE06's gap passes into these energies.", "At a charge of +2 at least one starting structure didn't settle, or rearranged the whole cell, and is left out. Where Co has a partly filled d or f shell, its levels are less sure, since r²SCAN misplaces such a shell. (+1/0) lies inside r²SCAN+rVV10's own valence band, and is in the gap only if it really stays put while that edge moves to HSE06's.", "These further numbers aren't settled. A state at a charge of +2 isn't counted, since the whole cell rearranged. If it is counted, then by r²SCAN+rVV10's own states, at +2, +1, 0, −1, −2, −3 and −4, (+2/0) lies 0.48 eV above the valence-band top."]}, "run_times": {"this_property": ["Our DFT code, r²SCAN single point (12 atoms, 45 k-points): 7 s on 4 vCPUs (AMD EPYC).", "Our DFT code, r²SCAN single point (12 atoms, 144 k-points): 7 s on 16 vCPUs (AMD EPYC).", "Our DFT code, r²SCAN single point with band energies, 2 runs (12 atoms, 45 k-points): 6 s (bands at 145 k-points) and 8 s (bands at 67 k-points) on 16 vCPUs.", "Our DFT code, r²SCAN single point with band energies, 2 runs (12 atoms): 24 s (45 k-points, bands at 30 k-points) and 31 s (75 k-points, bands at 4 k-points) on 4 vCPUs (Intel Xeon).", "Our DFT code, HSE06 single point with band energies (12 atoms, 45 k-points, bands at 6 k-points): 2.8 min on 16 vCPUs (Intel Xeon).", "Our DFT code, r²SCAN DFPT Γ-point phonons, permittivity and Born charges with their ground state (12 atoms, 60 k-points, further k-points of its own for the field's response): 40 s on 16 vCPUs (AMD EPYC).", "pydefect, finite-size charge corrections, 44 runs: 2 to 3 s each on 4 vCPUs (AMD EPYC), summing to 1.7 min.", "Its runs, timed or not, include those on the perfect crystal, and any on an element, but not those behind its hull of competing phases."]}}